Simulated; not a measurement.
{"formula": "YCu2O4", "space_group": "I4_1/a", "property": "surface energy and band edges", "of": {"face": "(1 0 1)", "terminations": ["O, with YO at 0.26 Å beneath it as cut", "O, with O at 0.89 Å and 3 Cu at 1.06 Å beneath it as cut"]}, "method": {"name": "r²SCAN on a slab, with HSE06 for the band edges that are marked so", "program": "dft", "known_error": "Magnets with a gap are untested, and on ten faces of other crystals ionisation energies were on average 0.8 eV too low in r²SCAN and 0.4 eV off in HSE06, and up to 1.7 and 1.1 too low."}, "notes": ["The slab was started in the crystal's magnetic order, and no other was tried at the face.", "The band edges given are the crystal's own.", "The surface stress is rough: in our test on one face of a metal, it went from 0.8 to 1.9 N/m with the mesh and the thickness.", "The moments are sizes, for each element's outermost atoms, however deep those lie. Each is within a sphere whose radius is about 0.4 of its atom's shortest bond, so a change in that bond at the face changes the value by that alone.", "The cut breaks 12.7 Y–O (2.36 to 2.40 Å) and 6.4 Cu–O (1.84 to 1.86 Å) bonds per nm², for the two new faces together.", "The slab's two sides differ, so its energy and stress are their means, and any pair of numbers is in the order of the terminations.", "The slab's atoms weren't shaken in DFT, so any distortion that orders the orbitals at the face may have been missed. In our tests with a U on six faces whose ions have a choice of orbitals, shaking lowered two surface energies, by 12 and 23%.", "The slab is bare and stoichiometric. A learned potential (PET-OMat) chose its cut and starting positions, from which r²SCAN relaxed it, with its middle held. A reconstruction may have been missed.", "The remaining notes are on the crystal's structure and ground state.", "r²SCAN can choose the wrong magnetic order, or give one to a crystal that really has none."], "caution": "Some of these results are doubtful; see the notes after them.", "values": {"mean_surface_energy_J_per_m2": 1.57, "ionisation_energy_eV": [4.92, 6.82], "electron_affinity_eV": [4.51, 6.41], "ionisation_energy_hse06_eV": [6.28, 8.62], "electron_affinity_hse06_eV": [4.42, 6.77], "work_function_eV": [4.61, 6.51], "mean_tensile_surface_stress_averaged_over_directions_N_per_m": 0.9, "outer_atoms_move_out_from_slab_middle_A": [{"O": -0.1}, {"O": -0.12}], "moment_within_spheres_of_topmost_atoms_μB": [{"Cu": 0.53}, {"Cu": {"least": 0, "greatest": 0.5}}], "their_moment_within_spheres_in_the_crystal_μB": [{"Cu": 0.57}, {"Cu": {"least": 0.02, "greatest": 0.57}}]}, "structure": {"origin_choice": 2, "cell": {"a": 5.637, "c": 9.561}, "sites": [["Y", "4a", 0, 0.25, 0.125], ["Cu", "8d", 0, 0, 0.5], ["O", "16f", 0.1465, 0.0405, 0.3232]], "relaxed_in": "r²SCAN", "starting_structure": "a calculated one from the Alexandria database", "slab": {"atoms": 70, "thickness_A": 24.1, "surface_cell": {"a": 5.67, "b": 6.18, "gamma": 116.4}}}, "ground_state": {"method": "r²SCAN", "program": "dft", "energy_above_hull_meV_per_atom": 0, "magnetic_order": "antiferromagnetic"}, "notes_on_the_results": {"notes": ["The slab has next to no gap. That may be because its faces have states of their own or charge passes between them, but also because its d or f electrons have filled other orbitals than in the crystal, so all its values are doubtful.", "HSE06 was run on a mesh that is coarse for a slab with no gap, so its band edges are less sure.", "HSE06 changes the step in potential across the face by 0.7 eV, far more than usual, so its band edges are less sure.", "The remaining notes are on the crystal's structure and ground state.", "In its magnetic order, a distortion strains the crystal by up to 1.8% and shifts atoms by up to 0.05 Å, which is averaged out in the structure that is given.", "Without a U, the gap in r²SCAN of a compound with moments on an open d shell can be several times too narrow."]}, "run_times": {"this_property": ["The learned potential PET-OMat, first guess at the structure, which DFT may not use (14 atoms): 10 s on 4 vCPUs (AMD EPYC).", "The learned potential PET-OMat, screening and relaxations of candidate slabs, 3 runs (at most 96 atoms): from 99 s (1 face) to 5.2 min (12 faces) on 16 vCPUs (AMD EPYC), summing to 9.1 min.", "r²SCAN single point, 25 runs (spin-polarised): from 15 s (14 atoms, 175 k-points) to 20 min (112 atoms, 54 k-points, cell with vacuum) on 16 vCPUs (AMD EPYC), summing to 2.1 h.", "r²SCAN relaxation in a fixed cell, 11 runs (spin-polarised, cell with vacuum): from 85 s (42 atoms, 16 k-points, 5 steps) to 12 min (112 atoms, 24 k-points, 7 steps) on 16 vCPUs (AMD EPYC), summing to 63 min.", "HSE06 single point with band energies (14 atoms, 48 k-points, bands at 2 k-points, spin-polarised): 44 s on 16 vCPUs (AMD EPYC).", "r²SCAN single point with band energies (14 atoms, 48 k-points, bands at 1 k-point, spin-polarised): 17 s on 4 vCPUs (AMD EPYC).", "r²SCAN single point with band energies, 3 runs (spin-polarised): from 12 s (14 atoms, 128 k-points, bands at 1 k-point) to 11 min (140 atoms, 12 k-points, bands at 17 k-points, cell with vacuum) on 16 vCPUs (AMD EPYC), summing to 21 min.", "HSE06 single point (70 atoms, 8 k-points, spin-polarised, cell with vacuum): 9.1 min on 32 vCPUs (AMD EPYC).", "HSE06 single point, 3 runs (spin-polarised, cell with vacuum): from 6.2 min to 9.8 min (both of those: 42 atoms, 16 k-points) on 16 vCPUs (AMD EPYC), summing to 23 min.", "Together these used 70 vCPU-hours.", "These runs were for 4 cuts of its faces together."]}}